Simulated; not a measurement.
{"formula": "ZnTa2O6", "space_group": "P4_2/mnm", "property": "band gap's change with temperature", "method": {"name": "the non-adiabatic theory of Allen, Heine and Cardona, with r²SCAN's electrons and harmonic phonons from displaced atoms in a supercell", "program": "VASP 6.6.1, with our DFT code for the Born charges, the electronic permittivity and the expansion's effect on the gap; UPET 0.3.1 for the learned potentials; phonopy 4.13.0 to test the phonons; and our own scripts for the force constants, the longest polar waves, Fröhlich's estimate and the expansion", "known_error": "In our tests on tetrahedral group IV, III–V and II–VI semiconductors, 12 slopes near 300 K were typically 12% off measurement, mostly too gentle, and 15 zero-point shifts 40% off (most against the values in Miglio et al., arXiv:2011.12765), mostly too large in size, but other crystals may err far more: in LiH the method missed nearly all of the gap's measured fall from 0 to 300 K."}, "notes": ["Each shift, and each change of the cell, is from the static crystal, whose atoms are at rest. A band edge's shift is positive upward in energy. The edges' wave vectors are the ground state's, and a real or warm crystal may order its valleys otherwise. Excitons, spin–orbit coupling and the phonons' anharmonicity are left out.", "The thermal expansion is by the quasi-harmonic approximation to first order, in the learned potential PET-OMAD, on a structure that the potential relaxed and DFT didn't. Its strains are put on the cell that is given, and DFT gives their effect on the gap.", "Such potentials' expansions are typically 10 to 20% off measurement, and sometimes far more, and they often err on which axis expands more.", "The phonons were calculated in one supercell, of 72 atoms and with one wave vector for its electrons, and interpolated to a mesh of 16×16×8, with a correction for longer polar waves.", "A broadening of the levels by 20 meV leaves the polar phonons' part of the slope unsure by about 20%, and usually too steep.", "With Ta, spin–orbit coupling can change an edge and its shift.", "Fröhlich's binding, αħω, is what the field of the polar phonons alone would give a carrier at its band edge, and is only for comparison. Its mass is the square of the mean of √m over directions and over the edge's bands, a polar phonon's energy from the edge.", "The remaining notes are on the crystal's structure and ground state.", "In a wide-gap oxide of Ti, V, Nb, Ta, Mo or W, the gap in r²SCAN is typically 0 to 15% below the measured edge of absorption, by our tests."], "caution": "Some of these results are doubtful; see the notes after them.", "structure": {"cell": {"a": 4.739, "c": 9.188}, "sites": [["Zn", "2a", 0, 0, 0], ["Ta", "4e", 0, 0, 0.332], ["O", "4f", 0.3109, 0.3109, 0], ["O", "8j", 0.2957, 0.2957, 0.323]], "relaxed_in": "r²SCAN", "starting_structure": "a calculated one from the Materials Cloud three-dimensional crystals database, as copied in the data set Massive Atomic Diversity"}, "values": {"slope_at_300_K_meV_per_K": null, "zero_point_shift_meV": null, "shift_at_300_K_meV": null, "change_from_0_to_300_K_meV": null, "band_gap_at_300_K_in_r²SCAN_eV": null, "by_vibrations_at_a_fixed_lattice": {"slope_at_300_K_meV_per_K": -0.42, "zero_point_shift_meV": -471, "shift_at_300_K_meV": -510}, "valence_edge_at_a_fixed_lattice": {"at": "Γ", "slope_at_300_K_meV_per_K": 0.29, "zero_point_shift_meV": 249, "shift_at_300_K_meV": 294}, "conduction_edge_at_a_fixed_lattice": {"at": "Γ", "slope_at_300_K_meV_per_K": -0.13, "zero_point_shift_meV": -222, "shift_at_300_K_meV": -216}, "frohlich_coupling": {"hole": 3.1, "electron": 3.5}, "frohlich_binding_meV": {"hole": 255, "electron": 293}, "frohlich_mass_m_e": {"hole": 2.0, "electron": 2.6}, "mean_electronic_permittivity": 5.1, "mean_static_permittivity": 34.8, "mean_polar_phonon_meV": 83, "mean_phonon_meV": 45, "rms_displacement_along_one_axis_pm": {"O": {"0 K": 5.4, "300 K": 7.5}, "Zn": {"0 K": 4.3, "300 K": 8.3}, "Ta": {"0 K": 2.8, "300 K": 6.4}}}, "measured": ["Measured on ZnTa2O6 (Pbcn): static permittivity 38 (ceramic, 298 K).", "Measured on ZnTa2O6 (Pbcn): static permittivity 37.6 (ceramic, microwave frequency).", "Measured on ZnTa2O6 (Pbcn): static permittivity 38 (ceramic, microwave frequency)."], "ground_state": {"method": "r²SCAN", "program": "our DFT code", "energy_above_hull_meV_per_atom": 7, "band_gap_eV": 3.45, "band_gap_with_spin_orbit_eV": 3.43, "magnetic_order": "none"}, "notes_on_the_results": {"notes": ["The expansion changes the volume by +0.61% at 0 K and +0.91% at 300 K, by which temperature it has changed a by +0.36% and c by +0.18%.", "That would move the gap by −14 meV at 0 K and −28 meV at 300 K, with a slope of −0.076 meV/K.", "A check by a second learned potential gave no usable result.", "With that expansion the gap's shifts at 0 and 300 K would be −485 and −538 meV, with a slope of −0.493 meV/K. Those totals are too unsure to be among the values, and the shifts at a fixed lattice aren't those of a real crystal.", "Halving that mesh moves the shifts at 0 and 300 K by 3 and 10 meV, and the slope by 0.03 meV/K.", "In VASP's runs for the vibrations, the gap between the wave vectors of the ground state's edges is 3.43 eV before any shift.", "The remaining notes are on the crystal's structure and ground state.", "The crystal lies 7 meV per atom above another structure of this formula, a measured one (COD 2002311) in space group Pbcn."]}, "run_times": {"this_property": ["Our DFT code, r²SCAN single point, 5 runs (18 atoms): from 10 s (75 k-points) to 14 s (192 k-points) on 4 vCPUs (AMD EPYC), summing to 64 s.", "Our DFT code, r²SCAN DFPT permittivity and Born charges with their ground state (18 atoms, 75 k-points, further k-points of its own for the field's response): 8 s on 16 vCPUs (AMD EPYC).", "The learned potential PET-OMAD, relaxation, and quasi-harmonic phonons in supercells (18-atom unit cell): 3.8 min on 4 vCPUs (AMD EPYC).", "Our DFT code, r²SCAN single point with band energies, 4 runs (18 atoms, 75 k-points, bands at 30 k-points): 11 to 13 s each on 4 vCPUs (AMD EPYC), summing to 48 s.", "The learned potential PET-MAD, relaxation, and quasi-harmonic phonons in supercells (18-atom unit cell): 3.4 min on 4 vCPUs (AMD EPYC)."]}}